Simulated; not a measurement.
{"formula": "YPt3Ga3", "space_group": "R-3", "property": "electric field gradients and quadrupole couplings", "method": {"name": "r²SCAN", "program": "dft", "known_error": "These runs use's own PAW data, which differ from the ground state's."}, "notes": ["The gradients are for atoms at rest. Vzz is the tensor's principal value of largest size. A coupling is the size of eQVzz/h, for the isotope's tabulated quadrupole moment Q (Stone, IAEA, INDC(NDS)-0833, 2021).", "Spin–orbit coupling is left out, which can move the gradients at and beside Pt. In our tests it moved some heavy elements' by next to nothing, and Bi's in Bi₂Se₃ by over half.", "We haven't compared a gradient at Pt with measurement, so the known error doesn't cover it."], "caution": "Some of these results are doubtful; see the notes after them.", "structure": {"cell": {"a": 6.809, "c": 18.468}, "sites": [["Y", "6c", 0, 0, 0.161], ["Pt", "18f", 0.0086, 0.246, 0.5741], ["Ga", "18f", 0.0226, 0.4147, 0.3773]], "relaxed_in": "r²SCAN", "starting_structure": "a calculated one from the Alexandria database"}, "values": {"sites": {"Y": {"Vzz_1e21_V_per_m2": 2.27, "asymmetry": 0.0}, "Pt": {"Vzz_1e21_V_per_m2": 16.6, "asymmetry": 0.1, "Vzz_axis": "at 63° to its shortest bond (to Ga)"}, "Ga": {"Vzz_1e21_V_per_m2": 7.61, "asymmetry": 0.29, "isotope": "69Ga", "quadrupole_coupling_size_MHz": 31.5, "highest_NQR_line_MHz": 16.0}}}, "ground_state": {"method": "r²SCAN", "program": "dft", "energy_above_hull_meV_per_atom": 80, "magnetic_order": "none"}, "notes_on_the_results": {"notes": ["Among the atoms of Pt, Vzz lies along 3 different directions.", "By Löwdin's projections in the DFT code, Pt's d orbitals hold 8.98 electrons, and dxy + dx²−y² − (dxz + dyz)/2 − dz² is −0.07, with z along the axis of Vzz. These counts move charge from anions to cations, so they compare only between sites with like neighbours, and to about 0.03 electron. A positive imbalance makes Vzz more positive, but uneven p orbitals, which aren't counted, often outweigh it.", "The gradient at Pt is what is left of large parts that cancel.", "At Y and Ga, a coarser mesh of k-points may change the gradient by up to a quarter, or by 0.04 × 10²¹ V/m² where it is small."]}, "run_times": {"this_property": ["r²SCAN single point with electric field gradients (14 atoms, 800 k-points): 1.8 min on 4 vCPUs (Intel Xeon).", "r²SCAN single point with electric field gradients on a coarser k-mesh as a check (14 atoms, 432 k-points): 35 s on 4 vCPUs (Intel Xeon).", "r²SCAN single point (14 atoms, 432 k-points): 19 s on 16 vCPUs (Intel Xeon).", "Together these used 15 vCPU-minutes."]}}